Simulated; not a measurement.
{"series": "Si3H8* → SiH3SiH2SiH2* + H* on NiSi(111)", "what_changes": "the layer that covers the face", "about": "These values are gathered from the members' own records, and the series may have further members that aren't given here. A pair of members is compared in the methods that have both. The methods disagree on it if two put it in opposite orders, each by more than any stated margin, and it's otherwise too close to tell if one is within that margin. Signs are counted likewise. A percentage is null where the mean size is within the margin. Agreement between methods doesn't show that they're right.", "quantities": [{"quantity": "the top above the free molecule, in eV", "methods_and_checks": ["Plane-wave PAW DFT. rev-vdW-DF2 made the structures and vibrations, from starts that learned potentials proposed, and r²SCAN+rVV10, optB88-vdW and RPBE are single points on those structures. optB88-vdW is close kin to rev-vdW-DF2, so their agreement shows little. RPBE has no dispersion, so it binds large fragments too weakly, to the slab and to each other. A star marks what is adsorbed. Energies are electronic, with no zero-point energy unless they say so. PET-MAD ran with D3 dispersion. A covered cell keeps its whole layer, and no barrier to getting through that is counted. Against 15 barriers of small molecules on Ru, Rh, Ir and NiAl, derived from measurements (three are those of functionals that match molecular beams, one of them RPBE), the mean absolute error was 0.41 eV (46% of the mean size) in rev-vdW-DF2, 0.50 (55%) in r²SCAN+rVV10, 0.35 (39%) in optB88-vdW and 0.16 (18%) in RPBE. On average rev-vdW-DF2 put the 7 from the gas 0.56 eV (77%) too low, the 5 splittings on the surface 0.29 eV (31%) too low and the 3 recombinations 0.28 eV (22%) too high. In rev-vdW-DF2, 29 differences between them of over 0.2 eV (0.87 on average) were 58% off, and 86% had the right sign. So rev-vdW-DF2 missed our pass mark (0.2 eV and 25%, with differences under 50% off and 85% right in sign). RPBE met it. Trends between faces are barely tested. No measured case had a halogen, a precursor or a large ligand, or was on Mo or a silicide. That check is of clean faces. Among spectators only two values were checked, water's binding among O on Ru and CO's barrier to burning among O on Rh (with 0.44 of a layer, against the measured 0.5), and the mean absolute error was 0.18 eV (20% of the mean size) in rev-vdW-DF2, 0.33 (37%) in r²SCAN+rVV10, 0.18 (21%) in optB88-vdW and 0.27 (30%) in RPBE. These are too few for a pass."], "members": [{"member": "none", "rev-vdW-DF2": -0.62, "r²SCAN+rVV10": -0.84, "optB88-vdW": -0.52, "RPBE": 0.38}, {"member": "iPr-dad*, 1 in the cell, or 0.6 a nm² (iPr-dad is 1,4-diisopropyl-1,4-diazabutadiene, C8H16N2)", "note": "On the lowest proposed path DFT found no saddle, and its start relaxed straight to the products. Its own record lists doubts.", "rev-vdW-DF2": -0.7, "r²SCAN+rVV10": -0.91, "optB88-vdW": -0.64, "RPBE": 0.5}, {"member": "iPr-amd*, 2 in the cell, or 1.3 a nm² (iPr-amd is N,N'-diisopropylacetamidinate, C8H17N2)", "note": "Its own record lists doubts.", "rev-vdW-DF2": -0.43, "r²SCAN+rVV10": -0.67, "optB88-vdW": -0.42, "RPBE": 0.98}, {"member": "CH2CHCH2*, 2 in the cell, or 1.7 a nm²", "note": "The saddle's mode hardly changes the reacting Si–H distance, so it's mainly another motion, such as a turn, a slide or an approach to the slab. Its own record lists doubts.", "rev-vdW-DF2": -0.51, "r²SCAN+rVV10": -0.53, "optB88-vdW": -0.6, "RPBE": 0.55}, {"member": "(Cp)*, 3 in the cell, or 1.9 a nm² (Cp is cyclopentadienyl, C5H5)", "note": "Its own record lists doubts.", "rev-vdW-DF2": -0.45, "r²SCAN+rVV10": -0.61, "optB88-vdW": -0.48, "RPBE": 0.62}, {"member": "(EtCp)*, 3 in the cell, or 1.9 a nm² (EtCp is ethylcyclopentadienyl, C7H9)", "note": "Its own record lists doubts.", "rev-vdW-DF2": 0.03, "r²SCAN+rVV10": -0.15, "optB88-vdW": 0.11, "RPBE": 1.47}, {"member": "Me-amd*, 3 in the cell, or 1.9 a nm² (Me-amd is N,N'-dimethylacetamidinate, C4H9N2)", "note": "The saddle's mode hardly changes the reacting Si–H distance, so it's mainly another motion, such as a turn, a slide or an approach to the slab. Its own record lists doubts. ", "rev-vdW-DF2": -0.18, "r²SCAN+rVV10": -0.07, "optB88-vdW": -0.31, "RPBE": 0.62}, {"member": "acac*, 3 in the cell, or 1.9 a nm² (acac is acetylacetonate, C5H7O2)", "note": "Its own record lists doubts.", "rev-vdW-DF2": -0.2, "r²SCAN+rVV10": -0.23, "optB88-vdW": -0.28, "RPBE": 0.81}, {"member": "dmap*, 3 in the cell, or 1.9 a nm² (dmap is 1-dimethylamino-2-propoxide, C5H12NO)", "note": "On the lowest proposed path DFT found no saddle, and its start relaxed straight to the products. Its own record lists doubts. ", "rev-vdW-DF2": -0.49, "r²SCAN+rVV10": -0.6, "optB88-vdW": -0.5, "RPBE": 0.51}, {"member": "PF3*, 3 in the cell, or 2.6 a nm²", "note": "Its own record lists doubts.", "rev-vdW-DF2": -0.25, "r²SCAN+rVV10": -0.38, "optB88-vdW": -0.28, "RPBE": 1.14}, {"member": "Si*, 3 in the cell, or 2.6 a nm²", "note": "Its own record lists doubts.", "r²SCAN+rVV10": -0.08, "RPBE": 1.09}, {"member": "Cl*, 8 in the cell, or 6.9 a nm²", "note": "Its own record lists doubts.", "rev-vdW-DF2": -0.26, "r²SCAN+rVV10": -0.37, "optB88-vdW": -0.18, "RPBE": 1.05}, {"member": "CO*, 10 in the cell, or 8.6 a nm²", "note": "The saddle's mode hardly changes the reacting Si–H distance, so it's mainly another motion, such as a turn, a slide or an approach to the slab. Its own record lists doubts. ", "rev-vdW-DF2": 0.63, "r²SCAN+rVV10": 0.77, "optB88-vdW": 0.57, "RPBE": 1.86}]}]}